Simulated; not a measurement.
{"formula": "AgCl", "space_group": "Fm-3m", "property": "lattice thermal conductivity", "of": {"temperature_K": 300}, "method": {"name": "the phonons' Boltzmann equation with three-phonon, four-phonon and isotope scattering, and wave-like tunnelling between branches, on forces from r²SCAN", "program": "Our DFT code, phono3py 4.13 and FourPhonon 1.3, with our own scripts for the force constants", "known_error": "In our tests near 300 K, some in PBEsol, crystals that were too anharmonic for this method or had imaginary modes came out at 0.3 to 4 times the measured value."}, "notes": ["Wavevectors q are in the reciprocal axes of the conventional cell.", "The remaining notes are on the crystal's structure and ground state.", "r²SCAN puts Cu's and Ag's filled d levels too high, so such a compound's gap is typically 1 to 2 eV too narrow, and can close."], "caution": "Some of these results are doubtful; see the notes after them.", "values": {"conductivity_W_per_m_K": null}, "structure": {"cell": {"a": 5.546}, "sites": [["Ag", "4a", 0, 0, 0], ["Cl", "4b", 0.5, 0.5, 0.5]], "relaxed_in": "r²SCAN", "starting_structure": "a measured one from the Crystallography Open Database"}, "measured": ["The measured thermal conductivity of the lattice is 1 W/(m K), at 300 K, by the transient plane source technique (quoted by Toher et al., arXiv:1407.7789, 2014).", "Defects scatter too, so a real sample's value tends to lie below a perfect crystal's."], "ground_state": {"method": "r²SCAN", "program": "our DFT code", "energy_above_hull_meV_per_atom": 0, "magnetic_order": "none"}, "notes_on_the_results": {"notes": ["The conductivity isn't settled, since in displacements as large as thermal motion's at 300 K the cubic forces are 38.8% of the harmonic ones, and we trust force constants of the lattice at rest only up to 30%. The fitted force constants give no imaginary phonon.", "Its phonons' widths are on average 28.6% of their frequencies, counting none as over 100%, where we trust this perturbation theory only up to 8%. The solution itself came to 0.77 W/(m K), as a mean over directions. That and the figures below may be far off, and count as no values. In our tests, crystals that were too anharmonic mostly came out at 0.4 to 0.9 times their measured conductivities, but CuI at 4 times. The force constants were fitted to the forces in 72 randomly displaced supercells, with Born charges found by perturbation theory in our DFT code with r²SCAN.", "The heat capacity is 1.90 MJ/(m³ K). In displacements as large as classical thermal motion's, the cubic forces are 39% of the harmonic ones. The strongest bonds set that figure, which says little of a loosely held atom. Over all the modes, most of which carry little heat, the phonons' widths are on average 28.6% of their frequencies. Four-phonon collisions make 20% of the scattering of those that carry the heat.", "Half of the heat is carried by phonons below 44 cm⁻¹, and nine tenths below 125, in a spectrum that reaches 196. Half is carried by free paths of over 1.3 nm, in modes that hold 8.5% of the heat capacity. Half is carried by phonons that are faster than 1.8 km/s, and half by those that live longer than 0.90 ps. These medians follow whichever modes still carry the heat, so more scattering can raise them.", "By frequency, in steps of 20 cm⁻¹ from zero, the shares of the heat are 15, 29, 22, 12, 4, 7, 7 and 3%, with 2% above 160. By branch, counted from the lowest at each wavevector, they are 21, 27, 31, 10, 10 and 2%.", "These are the 8 modes with the largest shares of the heat on this mesh of 9,261 wavevectors, each with its number of equivalent wavevectors, its frequency, speed and lifetime, and their joint share: branch 3 at q = (1/21, 1/21, 1/21), ×8, 16 cm⁻¹, 3.2 km/s, 16 ps, 4.5%; branch 3 at q = (1/7, 1/21, 1/21), ×24, 32 cm⁻¹, 3.2 km/s, 2.9 ps, 1.8%; branch 3 at q = (2/21, 2/21, 0), ×12, 26 cm⁻¹, 3.1 km/s, 5.2 ps, 1.6%; branch 3 at q = (2/21, 0, 0), ×6, 20 cm⁻¹, 3.5 km/s, 6.2 ps, 1.4%; branch 3 at q = (1/7, 1/7, 1/21), ×24, 40 cm⁻¹, 2.9 km/s, 2.3 ps, 1.1%; branch 2 at q = (1/7, 1/21, 1/21), ×24, 12 cm⁻¹, 1.6 km/s, 6.4 ps, 1.0%; branch 3 at q = (2/21, 2/21, 2/21), ×8, 31 cm⁻¹, 3.0 km/s, 5.0 ps, 0.9%; branch 2 at q = (1/21, 1/21, 1/21), ×8, 7 cm⁻¹, 1.5 km/s, 14 ps, 0.8%. The modes nearest Γ also stand for the longer waves that the mesh misses, so their shares, and those of the lowest frequencies, depend on the mesh. The four-phonon rates are sampled at random, so the lifetime and share of a mode that is scattered mostly that way can be far off.", "It would be 19% higher without four-phonon scattering, the same with one isotope of each element, and the same by relaxation times. Tunnelling between modes gives 28% of it, or 0.21 W/(m K), which is left out of the shares of the heat above. Our own correction for the longest sound waves, which phono3py's mesh samples poorly, gives 3% of the conductivity. In grains of 100 nm, whose walls scatter every phonon, it is 0.74 W/(m K), or 96% as much. Of the heat in those grains, tunnelling aside, half is carried below 46 cm⁻¹ and nine tenths below 126, and the lowest three branches carry 77%. Tunnelling isn't calculated again for the mean values without four-phonon scattering, with one isotope of each element and in grains, but is held at 0.21 W/(m K).", "By the fitted force constants, the lowest optical mode at Γ is 116 cm⁻¹, with 75% of its kinetic energy on Cl and 25% on Ag; and the lowest mode of the waves that double the cell, at X, is 32 cm⁻¹, moving the atoms mostly across the wavevector, with 86% of its kinetic energy on Ag and 14% on Cl. Under 40 cm⁻¹ the fit can be off by tens of cm⁻¹, and can hide a weak instability.", "At 300 K its phonons are strongly damped. Heat then also shifts their frequencies, which is left out, and can change the value by a third or more.", "A separate calculation of its harmonic spectrum, by frozen waves, found no imaginary mode at its own wavevectors.", "The remaining notes are on the crystal's structure and ground state.", "Only estimates put some other structures of this formula higher, so one may still be lower. They rest partly on a stored DFT result in VASP's r²SCAN+rVV10, shifted by a fit to the scale of our DFT code's r²SCAN, and partly on structures that a learned potential relaxed, and DFT didn't."]}, "run_times": {"this_property": ["Drawing of randomly displaced supercells: 1 s on 4 vCPUs (Intel Xeon).", "Our DFT code, r²SCAN single point, 70 runs: from 7 s (18 atoms, 12 k-points) to 57 s (24 atoms, 15 k-points) on 4 vCPUs, summing to 20 min.", "Our DFT code, r²SCAN single point, 6 runs: from 7 s to 13 s (both of those: 28 atoms, 18 k-points) on 16 vCPUs (AMD EPYC), summing to 52 s.", "Our DFT code, r²SCAN DFPT permittivity and Born charges with their ground state (2 atoms, 6×6×6 k-mesh, further k-points of its own for the field's response): 13 s on 4 vCPUs (Intel Xeon).", "phono3py and FourPhonon, phonon Boltzmann transport with three-phonon scattering and randomly sampled four-phonon processes, after a fit of force constants to given forces (2 atoms, 9,261 three-phonon q-points): 1.7 min on 16 vCPUs (Intel Xeon).", "Together these used 2.0 vCPU-hours."]}}